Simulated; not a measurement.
{"formula": "Ba3AlAs3", "space_group": "Pnma", "property": "refractive index and optical absorption", "method": {"name": "r²SCAN+rVV10 by independent particles, moved to HSE06's gap, without excitons, local fields, phonons or spin–orbit coupling", "program": "dft", "known_error": "In our tests on 54 crystals with direct gaps over 1.2 eV, it missed the refractive index measured below the gap by 3% on average, while Abbe numbers were about a quarter too high, and absorption near the edge was often only half the measured."}, "notes": ["The onsets share the error of HSE06's gap. In our tests on 150 semiconductors to which it gave 1 to 4 eV, HSE06 missed the measured gap by 0.3 eV on average, and was up to about 1 eV too narrow in ionic ones."], "caution": "Some of these results are doubtful; see the notes after them.", "values": {"refractive_index_at_long_wavelengths": 2.98, "electronic_permittivity": 8.89, "refractive_index_at_589_nm": 3.51, "refractive_index_at_589_nm_by_polarisation": {"along a": 3.48, "along b": 3.35, "along c": 3.69}, "birefringence_at_long_wavelengths": 0.133, "birefringence_at_589_nm": 0.341, "abbe_number": null, "onset_of_direct_absorption_at_1_per_μm_eV": 1.33, "onset_above_band_gap_eV": 0.33, "onset_of_direct_absorption_at_10_per_μm_eV": 2.27, "direct_absorption_at_589_nm_per_μm": 5.6, "efficiency_of_an_ideal_solar_cell_0.5_μm_thick_by_direct_absorption_percent": 22.4}, "structure": {"cell": {"a": 13.871, "b": 4.534, "c": 14.203}, "sites": [["Ba", "4c", 0.0851, 0.25, 0.1058], ["Ba", "4c", 0.2768, 0.25, 0.3009], ["Ba", "4c", 0.3686, 0.25, 0.9969], ["Al", "4c", 0.0591, 0.25, 0.7061], ["As", "4c", 0.032, 0.25, 0.342], ["As", "4c", 0.0829, 0.25, 0.8792], ["As", "4c", 0.224, 0.25, 0.6292]], "relaxed_in": "r²SCAN+rVV10", "starting_structure": "a guess, made by putting other elements into another crystal's structure, and relaxing or resizing it with learned potentials"}, "ground_state": {"method": "r²SCAN+rVV10", "program": "dft", "energy_above_hull_meV_per_atom": 35, "magnetic_order": "none"}, "notes_on_the_results": {"notes": ["Every transition is moved up by 0.28 eV, which makes the least direct gap 1.00 eV, as in HSE06. That is also its band gap.", "The transition across r²SCAN+rVV10's least direct gap, at Γ, is forbidden or nearly so: its Kane energy 2|p|²/m is under 0.01 eV. The first transition at that point whose mean Kane energy is 1 eV or more lies 0.49 eV higher.", "Direct absorption that is under 1 per μm, but can still matter in a thick piece, begins at the least direct gap of 1.00 eV.", "Some polarisation reaches 1 per μm at 1.29 eV, and at 1.52 eV all of them do, a spread of 0.23 eV. By axis, it is first reached at 1.41 eV along a, 1.29 eV along b and 1.52 eV along c.", "Up to 8 eV, the mean ε₂, smoothed by 0.1 eV, has a peak of 11 at 3.9 eV.", "Light of 589 nm lies above the direct gap, so the index there is the real part of a complex one, which we haven't tested and which can change fast with the wavelength. The mean index rises by 0.2490 from 656 to 486 nm, for an Abbe number of 10.1, which doesn't count, since the crystal absorbs at or near those wavelengths.", "Sunlight (AM1.5G) offers 48.5 mA/cm² above the band gap of 1.00 eV, of which a film 500 nm thick on a mirror, with no reflection at its front, absorbs 34.9. With only the radiative loss of a perfect absorber with that gap, a film's efficiency would be 22.4%.", "Spin–orbit coupling, which is left out, narrows the band gap by 0.06 eV, and may move the onsets by as much.", "The remaining notes are on the crystal's structure and ground state.", "The crystal lies 35 meV per atom above another structure of this formula, a measured one (COD 1540502) in space group Cmce.", "At its size, the gap in r²SCAN+rVV10 is typically 20 to 40% too narrow, by our tests, and can be under half the real one."]}, "run_times": {"this_property": ["HSE06 single point with band energies (28 atoms, 6 k-points, bands at 5 k-points): 44 s on 32 vCPUs (Intel Xeon).", "r²SCAN+rVV10 single point with independent-particle optics (28 atoms, 40 k-points, 20-point k-mesh for the optics, 370 bands, k·p interpolation between the k-points): 62 s on 16 vCPUs (AMD EPYC).", "r²SCAN+rVV10 single point with independent-particle optics (28 atoms, 40 k-points, 1 k-point for the optics, 105 empty bands): 80 s on 16 vCPUs (Intel Xeon).", "Together these used 61 vCPU-minutes."]}}